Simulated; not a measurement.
{"formula": "Ta2O5", "space_group": "C2/c", "property": "band gap's change with temperature", "method": {"name": "the non-adiabatic theory of Allen, Heine and Cardona, with r²SCAN's electrons and harmonic phonons from displaced atoms in a supercell", "program": "VASP 6.6.1, with our DFT code for the Born charges and the electronic permittivity; UPET 0.3.1 for the learned potentials; phonopy 4.13.0 to test the phonons; and our own scripts for the force constants, the longest polar waves and Fröhlich's estimate", "known_error": "In our tests on tetrahedral group IV, III–V and II–VI semiconductors, 12 slopes near 300 K were typically 12% off measurement, mostly too gentle, and 15 zero-point shifts 40% off (most against the values in Miglio et al., arXiv:2011.12765), mostly too large in size, but other crystals may err far more: in LiH the method missed nearly all of the gap's measured fall from 0 to 300 K."}, "notes": ["Each shift, and each change of the cell, is from the static crystal, whose atoms are at rest. A band edge's shift is positive upward in energy. The edges' wave vectors are the ground state's, and a real or warm crystal may order its valleys otherwise. Excitons, spin–orbit coupling and the phonons' anharmonicity are left out.", "The phonons were calculated in one supercell, of 112 atoms and with one wave vector for its electrons, and interpolated to a mesh of 18×18×14, with a correction for longer polar waves.", "A broadening of the levels by 20 meV leaves the polar phonons' part of the slope unsure by about 20%, and usually too steep.", "With Ta, spin–orbit coupling can change an edge and its shift.", "Fröhlich's binding, αħω, is what the field of the polar phonons alone would give a carrier at its band edge, and is only for comparison. Its mass is the square of the mean of √m over directions and over the edge's bands, a polar phonon's energy from the edge.", "A band edge's k is in the reciprocal vectors of the cell that is given.", "The remaining notes are on the crystal's structure and ground state.", "In a wide-gap oxide of Ti, V, Nb, Ta, Mo or W, the gap in r²SCAN is typically 0 to 15% below the measured edge of absorption, by our tests."], "caution": "Some of these results are doubtful; see the notes after them.", "values": {"slope_at_300_K_meV_per_K": null, "zero_point_shift_meV": null, "shift_at_300_K_meV": null, "change_from_0_to_300_K_meV": null, "band_gap_at_300_K_in_r²SCAN_eV": null, "by_vibrations_at_a_fixed_lattice": {"slope_at_300_K_meV_per_K": -0.56, "zero_point_shift_meV": -550, "shift_at_300_K_meV": -652}, "valence_edge_at_a_fixed_lattice": {"at": "Γ", "slope_at_300_K_meV_per_K": 0.43, "zero_point_shift_meV": 303, "shift_at_300_K_meV": 384}, "conduction_edge_at_a_fixed_lattice": {"at": "a point near k = (0.17, 0.44, −0.08)", "slope_at_300_K_meV_per_K": -0.13, "zero_point_shift_meV": -247, "shift_at_300_K_meV": -267}, "frohlich_coupling": {"hole": 4.2, "electron": 3.4}, "frohlich_binding_meV": {"hole": 366, "electron": 296}, "frohlich_mass_m_e": {"hole": 4.3, "electron": 2.8}, "mean_electronic_permittivity": 5.1, "mean_static_permittivity": 30.4, "mean_polar_phonon_meV": 86, "mean_phonon_meV": 48, "rms_displacement_along_one_axis_pm": {"O": {"0 K": 5.4, "300 K": 7.7}, "Ta": {"0 K": 2.7, "300 K": 6.0}}}, "measured": ["Measured on Ta2O5 (phase not stated): electronic permittivity 4.84 (refractive index squared).", "Measured on Ta2O5 (phase not stated): electronic permittivity 4.84 (from refractive index squared).", "Measured on Ta2O5 (amorphous): static permittivity 25.", "Measured on Ta2O5 (phase not stated): static permittivity 27 (293 K).", "Measured on Ta2O5 (phase not stated): static permittivity 26 (approximate)."], "structure": {"cell": {"a": 12.82, "b": 4.867, "c": 5.534, "beta": 103.83}, "sites": [["Ta", "8f", 0.1402, 0.2463, 0.2654], ["O", "4e", 0, 0.1031, 0.25], ["O", "8f", 0.1102, 0.4453, 0.9751], ["O", "8f", 0.2049, 0.0706, 0.6275]], "relaxed_in": "r²SCAN", "starting_structure": "a calculated one from the Open Quantum Materials Database"}, "ground_state": {"method": "r²SCAN", "program": "our DFT code", "energy_above_hull_meV_per_atom": 0, "band_gap_eV": 3.67, "band_gap_with_spin_orbit_eV": 3.63, "magnetic_order": "none"}, "notes_on_the_results": {"notes": ["The crystal distorts, or has imaginary modes at rest or under a slight strain, in the learned potential PET-OMAD, which relaxes the structure in place of DFT.", "The thermal expansion is left out, since in the learned potential PET-MAD, which relaxes the structure in place of DFT, the crystal's phonons, averaged over its pulls and pushes, have an imaginary mode of 39i cm⁻¹.", "It may be unstable, or turn so under a slight strain, but a potential can also invent such a mode.", "Without the expansion there are no totals, and the values at a fixed lattice aren't those of a real crystal.", "Halving that mesh moves the shifts at 0 and 300 K by 0 and 1 meV, and the slope by 0.00 meV/K.", "Another valley lies close to the conduction edge, and may shift differently.", "In VASP's runs for the vibrations, the gap between the wave vectors of the ground state's edges is 3.63 eV before any shift."]}, "run_times": {"this_property": ["Our DFT code, r²SCAN single point (14 atoms, 60 k-points): 5 s on 4 vCPUs (Intel Xeon).", "Our DFT code, r²SCAN DFPT permittivity and Born charges with their ground state (14 atoms, 60 k-points, 96-point k-mesh for the field's response in a reduced basis): 99 s on 16 vCPUs (Intel Xeon).", "The learned potential PET-OMAD, relaxation, and quasi-harmonic phonons in supercells (14-atom unit cell): 3.4 min on 4 vCPUs (AMD EPYC).", "The learned potential PET-MAD, relaxation, and quasi-harmonic phonons in supercells (14-atom unit cell): 4.0 min on 4 vCPUs (AMD EPYC).", "Our DFT code, r²SCAN single point with band energies, 7 runs (14 atoms, 60 k-points): from 4 s (bands at 6 k-points) to 5 s (bands at 10 k-points) on 4 vCPUs (AMD EPYC), summing to 29 s."]}}